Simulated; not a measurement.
{"formula": "Ca2Pd3AgSb4", "space_group": "P-4m2", "property": "Mössbauer parameters", "of": {"nucleus": "121Sb"}, "method": {"name": "r²SCAN", "program": "dft", "known_error": "In our tests its isomer shifts missed 16 measured ones by 0.5 mm/s on average, and its quadrupole couplings missed 83 measured ones of various elements, three of them Sb's, by 10% in the median."}, "notes": ["The parameters are for atoms at rest. Velocities are for the γ ray of 37.13 keV. The coupling is eQVzz, for the ground level's tabulated quadrupole moment Q of −543 mb (Stone, IAEA, INDC(NDS)-0833, 2021). A site's number counts its element's sites in the structure's order.", "The isomer shift is against InSb, from the density at the nucleus by a straight line that is fitted to the measured shifts of 16 sites. In our tests that line put InSb itself at +0.47 mm/s, and not at zero. How well it ranks similar crystals hasn't been tested.", "Spin–orbit coupling is left out, which can move the gradients at and beside Sb. In our tests it moved some heavy elements' by next to nothing, and Bi's in Bi₂Se₃ by over half.", "Where the asymmetry is near 1, the signs and Vzz's axis say little."], "caution": "Some of these results are doubtful; see the notes after them.", "values": {"sites": {"Sb1": {"isomer_shift_mm_per_s": -1.0, "quadrupole_coupling_mm_per_s": 8.0, "Vzz_1e21_V_per_m2": -18.3, "asymmetry": 0, "Vzz_axis": "along c"}, "Sb2": {"isomer_shift_mm_per_s": -0.99, "quadrupole_coupling_mm_per_s": 7.66, "Vzz_1e21_V_per_m2": -17.5, "asymmetry": 0, "Vzz_axis": "along c"}, "Sb3": {"isomer_shift_mm_per_s": 1.38, "quadrupole_coupling_mm_per_s": 0.66, "Vzz_1e21_V_per_m2": 1.5, "asymmetry": 0.98}}, "mean_isomer_shift_mm_per_s": 0.19}, "structure": {"cell": {"a": 4.535, "c": 11.232}, "sites": [["Ca", "2g", 0, 0.5, 0.2392], ["Pd", "1a", 0, 0, 0], ["Pd", "2g", 0, 0.5, 0.6299], ["Ag", "1b", 0.5, 0.5, 0], ["Sb", "1c", 0.5, 0.5, 0.5], ["Sb", "1d", 0, 0, 0.5], ["Sb", "2g", 0, 0.5, 0.861]], "relaxed_in": "r²SCAN", "starting_structure": "a calculated one from the Alexandria database"}, "ground_state": {"method": "r²SCAN", "program": "dft", "energy_above_hull_meV_per_atom": 53, "magnetic_order": "none"}, "notes_on_the_results": {"notes": ["At Sb3, a coarser mesh of k-points changes the quadrupole coupling by 0.13 mm/s.", "At Sb3 the asymmetry is so near 1 that the quadrupole coupling and Vzz have no sign.", "By Löwdin's projections, Sb1's valence shell holds 1.69 s and 3.42 p electrons, of which the p orbital along the axis of Vzz holds 1.32 electrons, and the two across it 1.05 each on average; Sb2's valence shell holds 1.69 s and 3.42 p electrons, of which the p orbital along the axis of Vzz holds 1.32 electrons, and the two across it 1.05 each on average; Sb3's valence shell holds 1.60 s and 3.89 p electrons, of which the p orbital along the axis of Vzz holds 1.29 electrons, and the two across it 1.30 each on average. These counts move charge from anions to cations, so they compare only between sites with like neighbours, and to about 0.03 electron. In our tests such counts followed large changes of a gradient, but not always those of about 10%. In a few test crystals an s electron was worth about −19 mm/s of shift, and a p electron +1."]}, "run_times": {"this_property": ["r²SCAN single point with electric field gradients (10 atoms, 1,620 k-points): 32 s on 16 vCPUs (AMD EPYC).", "r²SCAN single point with electric field gradients (10 atoms, 784 k-points): 69 s on 4 vCPUs (AMD EPYC).", "r²SCAN single point (10 atoms, 384 k-points): 59 s on 4 vCPUs (AMD EPYC).", "Together these used 17 vCPU-minutes."]}}